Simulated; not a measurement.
{"formula": "YCrSeO6", "space_group": "P-31c", "property": "relaxed structure and formation energy", "method": {"name": "r²SCAN+U (U = 1 eV on Cr)", "program": "dft", "known_error": "On oxides and halides with a U in our tests, it missed measured formation enthalpies by 0.03 eV per atom and volumes by 1% on average. Its competing phases and elements may have used any of our builds. Put on one zero, their energies agreed within 0.13 meV per atom in nine of ten, but about one magnetic run in fifty ended in another state."}, "notes": ["A learned potential took the relaxation's first steps, and DFT finished it. No distortion of lower symmetry was looked for, except any that an order of spins or orbitals brings, so the crystal may be unstable against one.", "The hull is built from a list of measured and predicted phases of these elements, in the same method. Most of those were relaxed by a learned potential and then loosely by DFT, which in a few left the potential's cell as it was.", "The energies of the metals with a U, and of O₂, F₂ and Cl₂, each have a shift that is fitted to measured formation enthalpies.", "Our list of phases has no other structure of this formula, so none was compared.", "Its gap is called direct or indirect in the zone of the magnetic cell, which is twice as large as the crystal's primitive cell and folds its bands.", "In our tests on oxides, the gap in r²SCAN with a U missed measured ones by 0.5 eV on average, and was about as often too wide as too narrow.", "r²SCAN+U can choose the wrong magnetic order, or give one to a crystal that really has none."], "structure": {"cell": {"a": 4.969, "c": 9.638}, "sites": [["Y", "2b", 0, 0, 0], ["Cr", "2c", "1/3", "2/3", 0.25], ["Se", "2d", "2/3", "1/3", 0.25], ["O", "12i", 0.0249, 0.3788, 0.6437]], "relaxed_in": "r²SCAN+U (U = 1 eV on Cr)", "before_relaxation": {"source": "a calculated one from the Open Quantum Materials Database", "space_group": "P-31c", "cell": {"a": 5.004, "c": 9.553}, "sites": [["Y", "2b", 0, 0, 0], ["Cr", "2c", "1/3", "2/3", 0.25], ["Se", "2d", "2/3", "1/3", 0.25], ["O", "12i", 0.0247, 0.379, 0.6413]]}}, "values": {"formation_energy_eV_per_atom": -2.173, "energy_above_hull_meV_per_atom": 39, "band_gap_eV": 2.46, "gap_is_direct": false, "least_direct_gap_eV": 2.55, "density_g_per_cm3": 5.09, "volume_Å3_per_atom": 11.45, "magnetic_order": "antiferromagnetic", "kind_of_order_is_decided_in_this_method": true, "net_moment_μB_per_formula_unit": 0.0, "dimensions_of_bonding": 3, "is_polar": false, "nearest_neighbours_Å": {"Se–O": 1.8, "Cr–O": 1.97, "Y–O": 2.29}, "neighbours": {"Y": "6 O at 2.29 Å [YO₆ octahedron]", "Cr": "6 O at 1.97 Å [CrO₆ octahedron, angles 77 to 95°]", "Se": "6 O at 1.80 Å [SeO₆ octahedron, angles 85 to 93°]", "O": "1 Se at 1.80 Å, 1 Cr at 1.97 Å (Se–O–Cr 99°) and 1 Y at 2.29 Å"}, "shortest_distances_of_other_pairs_Å": {"Y–Cr": 3.75}, "lowest_mixture_of_other_formulas": [{"formula": "Y2(SeO3)3", "space_group": "P-1", "share_of_atoms": 0.518, "formation_energy_eV_per_atom": -2.134, "structure_is_by_analogy": true}, {"formula": "Y2Cr3O12", "space_group": "Pba2", "share_of_atoms": 0.315, "formation_energy_eV_per_atom": -2.413, "structure_is_by_analogy": true}, {"formula": "CrO2", "space_group": "P4_2/mnm", "share_of_atoms": 0.167, "formation_energy_eV_per_atom": -2.077, "structure_is_from": "the Materials Project"}], "energy_above_that_mixture_meV_per_atom": 39}, "notes_on_the_results": {"notes": ["Through its 6 O, Y shares corners with 6 Cr and 6 Se. Through its 6 O, Cr shares edges with 3 Se, and corners with 6 Y. Through its 6 O, Se shares edges with 3 Cr, and corners with 6 Y.", "The formation energy is relative to hcp Y (ferromagnetic in r²SCAN, unlike the real metal; the moments lower that metal by about 40 meV per Y atom), Cr's fitted energy, trigonal Se and O₂'s fitted energy.", "Occupations of the d shells' natural orbitals, out of 1 for each spin, with U = 1 eV on Cr: Cr, majority 0.97 × 3, 0.31 × 2 and minority 0.25 × 2, 0.09 × 2, 0.08."]}, "run_times": {"relaxation_and_ground_state": ["The learned potential PET-OMat, first guess at the structure, which DFT may not use (18 atoms): 9 s on 4 vCPUs (Intel Xeon).", "r²SCAN+U single point, 7 runs: from 10 s (18 atoms, 32 k-points, light settings) to 32 s (36 atoms, 16 k-points, spin-polarised, light settings) on 4 vCPUs (AMD EPYC), summing to 2.2 min.", "r²SCAN+U single point, 3 runs (spin-polarised): from 13 s (36 atoms, 16 k-points, light settings) to 54 s (36 atoms, 128 k-points) on 16 vCPUs (AMD EPYC), summing to 80 s.", "r²SCAN+U relaxation (18 atoms, 48 k-points, spin-polarised, 5 steps): 11 s on 16 vCPUs (AMD EPYC).", "r²SCAN+U single point with band energies, 3 runs (36 atoms, 128 k-points, spin-polarised): from 55 s (bands at 25 k-points) to 73 s (bands at 70 k-points) on 16 vCPUs (AMD EPYC), summing to 3.2 min.", "Together these used 85 vCPU-minutes."]}}